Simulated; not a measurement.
{"material": "ErPt₂ on ZnO(0001)", "family": "contacts to zinc oxide and gallium oxide", "design": {"semiconductor": "ZnO", "face": "(0001)", "contact": "ErPt2"}, "name": "ErPt₂ on ZnO(0001)", "semiconductor": "ZnO", "semiconductor_face": "(0001)", "contact": "ErPt2", "contact_structure": "relaxed from COD 1524291", "contact_space_group": "Fd-3m", "spin": "none, so any magnetic order is left out", "terminating_element": null, "segregated_element": null, "method": "Periodic cells of alternating semiconductor and contact, each with two interfaces and its own orientation of the contact, which takes the strain. The learned potential PET-MAD chose each cell's endings and arrangement. Our DFT code then relaxed all but the semiconductor's middle in r²SCAN (PAW, 480 eV). That build's own runs of the bulk crystals set its energies and levels against tables of the crystals' lattices, energies of formation and HSE06 band edges. A barrier joins r²SCAN's Fermi level to the bulk's HSE06 band edges through the electrostatic potential in that middle, with spin–orbit coupling in the valence edge. It is the named face's, and the interface energy is the mean of that face's and the opposite one's. The interface energy is against the bulk semiconductor and the strained contact, whose strain energy is the learned potential's, at the chemical potentials given, which are in the middle of any range that is left free, and against the pure element for any added atoms. That with no reservoir has each cell at the potentials that favour it least, of those that the two crystals allow. A relaxation has settled once its forces are under 0.12 eV/Å and the next step promises under 0.03 eV, or once they are under 0.35 eV/Å and two steps have gained under 0.03 eV.", "check_against_measurements": {"summary": "This method failed its comparison with measurements on such contacts. Against published electron barriers of 28 contacts on ZnO and β-Ga₂O₃, it was 0.57 eV off (root mean square), and 0.28 eV too low on average. The difference between two contacts was 0.75 eV off, which is worse than the 0.25 eV of predicting none, as it makes barriers vary with the metal far more than measured ones do. Compounds and interface energies are unchecked. That comparison came before the search was made to favour stoichiometric faces, and a rerun of most of its cases was still worse than predicting none. The calculated gaps of ZnO and β-Ga₂O₃ are only 2.50 and 4.19 eV, against a measured 3.35 (as quoted in Allen's thesis, University of Canterbury, 2008) and 4.88 (as quoted by Mock et al., Physical Review B 96, 245205, 2017), so hole barriers are probably too low. So these values are this method's, and aren't known to be a real contact's.", "properties": {}}, "notes": ["on this polar face the barrier is rough, as the potential's slope in the semiconductor's middle is followed in a straight line to the face", "the 4f electrons of Er are held in the core, as for a trivalent atom", "every interface is clean and at 0 K; the search lets the outer 3 to 4 Å of each crystal mix, which for a reactive metal can take up most or all of the contact, as that may be only 11 Å thick", "the search is short and can miss the lowest arrangement, and the barriers have no image lowering or band bending", "the k-mesh is shifted to leave out the zone's centre, so states at a band's very edge aren't sampled; a negative barrier means that the Fermi level lies in the band, and its size is rough", "VASP supplied the band edges' small steps from the k-mesh to the true extrema, and the spin–orbit shift", "the learned potential was given Y in place of Er", "in choosing the cells, any more or less O than a stoichiometric face has was priced at whichever end of the semiconductor's range of chemical potentials favours it least", "the search could add or remove outer atoms, so the element that meets the contact needn't be the one that usually ends this face"], "caution": "Some of these results are doubtful; see the notes after them.", "electron_barrier_eV": null, "hole_barrier_eV": null, "hse06_band_gap_eV": 2.5, "interface_energy_J_per_m2": -2.24, "interface_energy_with_no_reservoir_J_per_m2": 0.56, "values_are": "means over the cells", "cells_without_a_result": 0, "barrier_standard_error_eV": null, "barrier_standard_error_is": null, "chemical_potentials_against_the_elements_eV": {"Zn": -1.64, "O": -1.64, "Er": -1.78, "Pt": -0.89}, "cells": [{"contact_face": "(111)", "contact_strains_percent": [4.4, 4.4], "area_angstrom2": 27.3, "formula": "Er9O27Pt11Zn25", "electron_barrier_eV": null, "hole_barrier_eV": null, "interface_energy_J_per_m2": -2.24, "rough_electron_barrier_at_the_opposite_face_eV": null, "depth_of_the_deepest_atom_whose_bonding_differs_from_the_bulks_angstrom": 5.1, "k_mesh": [6, 6, 1], "largest_force_eV_per_angstrom": 0.097, "relaxation_settled": true, "thickest_mixed_layer_angstrom": 2.9, "contact_atoms": 20, "contact_atoms_over_3.6_angstrom_from_the_semiconductors": 9, "structure_from_the_learned_potential": {"lattice_angstrom": [[0.0, 5.61, 0.0], [-4.858, -2.805, 0.0], [-0.044, 1.272, 38.253]], "species": ["Pt", "Pt", "Pt", "Er", "Er", "O", "O", "O", "Zn", "Zn", "O", "O", "O", "Zn", "Zn", "Zn", "O", "O", "O", "Zn", "Zn", "Zn", "O", "O", "O", "Zn", "Zn", "Zn", "O", "O", "O", "Zn", "Zn", "Zn", "O", "O", "O", "Zn", "Zn", "Zn", "O", "O", "O", "Zn", "Zn", "Zn", "Zn", "Zn", "Zn", "O", "O", "O", "Er", "Er", "O", "O", "O", "Zn", "Zn", "Er", "Pt", "Pt", "Pt", "Er", "Pt", "Er", "Pt", "Pt", "Pt", "Er", "Pt", "Er"], "cartesian_positions_angstrom": [[-2.513, 3.275, -13.937], [-4.802, 1.761, -14.03], [-2.33, 0.537, -13.989], [-4.852, -0.94, -12.464], [-1.617, 4.672, -10.789], [-4.681, -2.546, -10.81], [-1.472, 2.522, -10.802], [-3.55, 0.02, -10.806], [-3.234, 1.868, -10.275], [-4.852, -0.941, -9.657], [-1.617, 4.676, -8.408], [-3.236, 1.871, -8.259], [-4.855, -0.933, -7.814], [-3.127, 0.036, -7.497], [-1.703, 2.884, -7.5], [-0.022, 5.496, -7.497], [-3.212, 0.011, -5.553], [-0.007, -0.027, -5.552], [-1.64, 2.826, -5.555], [-0.0, 1.87, -4.93], [-1.621, 4.675, -4.865], [-3.239, 1.871, -4.879], [0.0, 1.87, -2.929], [-1.619, 4.675, -2.929], [-3.239, 1.87, -2.929], [-3.239, 0.0, -2.296], [0.0, 0.0, -2.296], [-1.619, 2.805, -2.296], [-3.239, 0.0, -0.316], [0.0, 0.0, -0.316], [-1.619, 2.805, -0.316], [0.0, 1.87, 0.316], [-1.619, 4.675, 0.316], [-3.239, 1.87, 0.316], [0.0, 1.87, 2.296], [-1.619, 4.675, 2.296], [-3.239, 1.87, 2.296], [-3.239, 0.0, 2.929], [0.0, 0.0, 2.929], [-1.619, 2.805, 2.929], [-3.244, 0.025, 4.906], [-0.005, 0.026, 4.908], [-1.625, 2.745, 4.986], [0.031, 1.854, 5.736], [-1.624, 4.654, 5.222], [-3.283, 1.852, 5.739], [-3.828, 3.288, 7.754], [-4.268, 0.485, 7.754], [-1.609, -1.225, 9.67], [-1.607, 0.618, 9.815], [-3.24, -2.19, 9.71], [0.022, 3.417, 9.719], [0.004, 1.545, 10.932], [-3.218, 1.548, 10.926], [0.146, -0.209, 12.382], [-3.367, -0.201, 12.379], [-1.606, 2.116, 12.424], [-3.248, 3.062, 13.713], [0.018, 3.07, 13.715], [-1.617, 0.253, 13.742], [-1.614, 3.265, 15.638], [0.961, 4.441, 15.789], [0.745, 1.622, 15.765], [-1.572, 0.302, 17.228], [-0.108, 3.065, 17.872], [-3.188, 3.098, 18.364], [-0.751, 4.52, 20.028], [-3.172, 0.319, 19.887], [-0.737, 1.694, 20.082], [-3.194, 3.118, 21.661], [-1.718, 0.269, 22.151], [0.051, 3.118, 22.553]]}, "structure_relaxed_in_r2scan": {"lattice_angstrom": [[0.0, 5.61, 0.0], [-4.858, -2.805, 0.0], [-0.085, 1.269, 37.829]], "species": ["Pt", "Pt", "Pt", "Er", "Er", "O", "O", "O", "Zn", "Zn", "O", "O", "O", "Zn", "Zn", "Zn", "O", "O", "O", "Zn", "Zn", "Zn", "O", "O", "O", "Zn", "Zn", "Zn", "O", "O", "O", "Zn", "Zn", "Zn", "O", "O", "O", "Zn", "Zn", "Zn", "O", "O", "O", "Zn", "Zn", "Zn", "Zn", "Zn", "Zn", "O", "O", "O", "Er", "Er", "O", "O", "O", "Zn", "Zn", "Er", "Pt", "Pt", "Pt", "Er", "Pt", "Er", "Pt", "Pt", "Pt", "Er", "Pt", "Er"], "cartesian_positions_angstrom": [[-2.509, 3.257, -13.836], [-4.777, 1.735, -13.947], [-2.3, 0.524, -13.882], [-4.854, -0.936, -12.446], [-1.626, 4.679, -10.742], [-4.714, -2.544, -10.802], [-1.471, 2.55, -10.796], [-3.545, 0.002, -10.794], [-3.241, 1.873, -10.315], [-4.863, -0.935, -9.658], [-1.623, 4.678, -8.436], [-3.242, 1.873, -8.272], [-4.862, -0.934, -7.818], [-3.134, 0.042, -7.507], [-1.711, 2.882, -7.507], [-0.024, 5.497, -7.506], [-3.212, 0.011, -5.555], [-0.008, -0.028, -5.554], [-1.644, 2.826, -5.555], [-0.002, 1.871, -4.936], [-1.622, 4.676, -4.869], [-3.241, 1.871, -4.881], [0.0, 1.87, -2.929], [-1.619, 4.675, -2.929], [-3.239, 1.87, -2.929], [-3.239, 0.0, -2.296], [0.0, 0.0, -2.296], [-1.619, 2.805, -2.296], [-3.239, 0.0, -0.316], [0.0, 0.0, -0.316], [-1.619, 2.805, -0.316], [0.0, 1.87, 0.316], [-1.619, 4.675, 0.316], [-3.239, 1.87, 0.316], [0.0, 1.87, 2.296], [-1.619, 4.675, 2.296], [-3.239, 1.87, 2.296], [-3.239, 0.0, 2.929], [0.0, 0.0, 2.929], [-1.619, 2.805, 2.929], [-3.192, -0.047, 4.896], [-0.05, -0.051, 4.896], [-1.625, 2.725, 4.936], [0.018, 1.809, 5.622], [-1.622, 4.59, 5.661], [-3.265, 1.806, 5.636], [-3.724, 3.473, 7.634], [-4.449, 0.611, 7.633], [-1.635, -1.0, 8.838], [-1.636, 0.659, 9.78], [-3.259, -2.063, 9.594], [-0.022, 3.538, 9.6], [-0.021, 1.668, 10.709], [-3.259, 1.669, 10.691], [0.165, -0.082, 12.234], [-3.456, -0.056, 12.236], [-1.637, 2.173, 12.304], [-3.236, 3.055, 13.518], [-0.001, 3.081, 13.566], [-1.646, 0.277, 13.403], [-1.633, 3.259, 15.441], [0.949, 4.486, 15.636], [0.811, 1.649, 15.576], [-1.548, 0.328, 16.925], [-0.172, 3.032, 17.632], [-3.151, 3.109, 18.144], [-0.624, 4.578, 19.781], [-3.102, 0.28, 19.52], [-0.717, 1.721, 19.887], [-3.136, 3.156, 21.393], [-1.777, 0.253, 21.87], [0.111, 3.161, 22.216]]}}], "notes_on_the_results": {"why_null": "Values of electron_barrier_eV, hole_barrier_eV, barrier_standard_error_eV, barrier_standard_error_is and rough_electron_barrier_at_the_opposite_face_eV that aren't known to be sound are left out.", "notes": ["in cell 1 one or more of the contact's atoms have at least four O neighbours, as in their oxide, which the mixed layer's thickness can miss; the barrier is that of this reacted interface", "in its cell the two crystals have mixed, so the interface isn't abrupt: the barrier there is that of the mixed layer found, and not of the contact's own crystal and face, and the interface energy includes the heat of that reaction, as far as this thin cell and short search let it go", "the search could add or remove atoms at the chemical potentials given, as if from a reservoir, and the interface energy includes what that gained; had the two crystals been their only source, with pure elements left over, the same cells would give 0.56 J/m², or less if those elements reacted in turn", "the bulk lattices, and any relaxation that isn't's, with its printed forces, are from older builds, which hold a lanthanide's 4f shell in the core by other PAW files: pslibrary's, with an added f projector"]}, "run_times": ["structure search with the learned potential PET-MAD (72 atoms): 317 s on 16 vCPUs (Intel Xeon).", "r²SCAN relaxation in our DFT code (72 atoms): 171 s on 16 vCPUs (AMD EPYC).", "r²SCAN single point of a contact's cell in our DFT code (72 atoms): 71 s on 16 vCPUs (AMD EPYC).", "r²SCAN single point of the bulk semiconductor in our DFT code (4 atoms): 3 s on 16 vCPUs (AMD EPYC).", "r²SCAN single points of the bulk references in our DFT code, 5 runs (2 to 6 atoms): 4 to 15 s each on 8 vCPUs (AMD EPYC, Intel Xeon).", "r²SCAN single points of the bulk references in our DFT code (1 atoms): 4 s on 16 vCPUs (AMD EPYC)."]}